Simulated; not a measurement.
{"formula": "AuO(OH)", "space_group": "P-1", "property": "Bader charges", "method": {"name": "r²SCAN, with Bader's analysis of the density", "program": "our DFT code", "known_error": "In our tests on over 100 crystals, our DFT code's and VASP's mean charges of an element differed by 0.01 e in the median, and by about 0.3 e at most, in perchlorates, where our DFT code's match a calculation with all the electrons."}, "notes": ["A Bader charge is not an oxidation state: in a salt it's usually smaller, and in an alloy it also counts how the atoms share the space.", "Our own script averages the atoms' charges, and gives any maximum of the density on a bond between two like atoms of a non-metal or metalloid to those atoms.", "The values leave out spin–orbit coupling."], "caution": "The crystal's structure or ground state is in some doubt; see the notes after the results.", "values": {"mean_charges_e": {"Au": 1.26, "O": -0.96, "H": 0.65}, "mean_basin_volumes_Å3": {"Au": 19.6, "O": 12.9, "H": 1.2}}, "structure": {"cell": {"a": 4.085, "b": 4.625, "c": 5.393, "alpha": 91.59, "beta": 90.8, "gamma": 113.4}, "sites": [["Au", "1a", 0, 0, 0], ["Au", "1f", 0.5, 0, 0.5], ["O", "2i", 0.0558, 0.7765, 0.297], ["O", "2i", 0.2487, 0.7829, 0.8002], ["H", "2i", 0.0826, 0.5389, 0.7523]], "relaxed_in": "r²SCAN", "starting_structure": "a calculated one from the Materials Project"}, "ground_state": {"method": "r²SCAN", "program": "our DFT code", "energy_above_hull_meV_per_atom": 18, "magnetic_order": "none"}, "notes_on_the_results": {"notes": ["The remaining notes are on the crystal's structure and ground state.", "Learned potentials relaxed some other structures of this formula and put them higher, and DFT didn't calculate them, so one may still be lower.", "In our tests on compounds of Rh, Ir, Pd, Pt or Au with oxygen or a halogen, so narrow a gap in r²SCAN was typically 45 to 65% narrower than HSE06's, which may itself be too wide."]}, "run_times": {"this_property": ["Our DFT code, r²SCAN single point with Bader charges (8 atoms, 432 k-points): 36 s on 4 vCPUs (Intel Xeon)."]}}